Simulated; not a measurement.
{"title": "On fluorinated β-Ga₂O₃(010), with 11.6 F per nm², one Ga atom takes 3 OiPr in exchange for the surface's halide", "sort": "ligand exchange", "process": "A model of a step in thermal atomic layer etching. Materials and reagents are varied systematically, so this pair needn't be a known or workable etch.", "surface": "fluorinated β-Ga₂O₃(010), with 11.6 F per nm². The reacting atom is one of the top Ga atoms, chosen for its bonds to F. It starts with 3 F and 2 O as neighbours, of which no F is terminal.", "notation": "Each energy is that of its equation's right side less the left, so it's negative where energy is released. What isn't in square brackets is a gas. OiPr is isopropoxide.", "series": [{"series": "On fluorides and fluorinated surfaces, a metal atom takes 3 OiPr in exchange for the surface's halide", "what_changes": "the surface", "here": "fluorinated β-Ga₂O₃(010), with 11.6 F per nm²"}, {"series": "On fluorinated β-Ga₂O₃(010), with 11.6 F per nm², one Ga atom takes 3 of an anionic ligand in exchange for the surface's halide", "what_changes": "the ligand", "here": "OiPr"}, {"series": "On fluorinated β-Ga₂O₃(010), with 11.6 F per nm², one Ga atom takes one OiPr after another", "what_changes": "their number", "here": 3}, {"series": "On fluorides and fluorinated surfaces, a metal atom takes as many OiPr as its valence", "what_changes": "the surface", "here": "fluorinated β-Ga₂O₃(010), with 11.6 F per nm²"}], "method": {"slab": "The slab was cut from the bulk crystal, with 6 planes, of which the lowest 2 are held. Some of the top layer's O were each exchanged for two F, at places that were sought with the learned potential PET-MAD and ranked in r²SCAN+rVV10. Its back has the same ending, which is held too. For this record DFT relaxed all but the 48 held atoms of the slab's 136 (Ga₄₈O₅₆F₃₂), in a periodic cell of 11.59 by 12.21 Å at 104° (1.37 nm²) that is 30 Å high.", "dft": "Plane-wave PAW DFT in our DFT code, with a cutoff of 570 eV (around which the plane waves fade out), the Γ point alone, Gaussian smearing of 0.02 eV and a dipole correction. Each gas is one molecule in a box, at the same cutoff. Structures were converged on r²SCAN+rVV10's own forces, to 0.03 eV/Å unless a doubt says otherwise, by our optimiser, in which a learned potential only chooses the next point. Each energy is then a single point with a search for lower electronic states, magnetic ones included. The values in HSE06-D3(BJ), rev-vdW-DF2, RPBE and ωB97M-V are such single points on r²SCAN+rVV10's structures, and not those methods' own minima or saddles. RPBE has no dispersion term, so can put a state that dispersion binds, as it does a large adsorbed molecule, far too high.", "search": "Each changed surface was searched with the potential PET-MAD-S 1.6, learned from r²SCAN without spin, with D3(BJ) added, in 480 to 624 relaxations from random starts, short hot dynamics, ligands placed anew and hops of anions. Only forms in which every ligand is whole and bonded to the reacting atom, and no other metal atom has moved by over 1.6 Å, were counted. Those counts include a deeper search, from new starts and with more moves of anions, for the surface with 2 OiPr on its Ga atom and 2 F fewer, the surface with 3 OiPr on its Ga atom and 3 F fewer and the surface without its Ga atom and 3 F. The vacancy was also searched without the limit on moves. Molecules' shapes and spins were searched with the learned potential OrbMol-v2. DFT relaxed the lowest one or few of each, and its own lowest is given. A lower form may exist."}, "known_errors": ["This sort missed our check against the temperatures at which chlorosilanes and TiCl₄ begin to etch fluoride powders, which tests only an order. Over 17 cases, the energy of an atom's whole removal from one flat face in r²SCAN+rVV10 put 28 of 38 like pairs (74%) in the measured order, where the mark was 75% and chance gives 50%. Those cases rest on seven slabs, and no other ligand or sort of surface was tested.", "A search with twice the effort and another seed led DFT to a form of one of the changed surfaces over 0.1 eV lower in 11 of 46 repeated cases (by up to 1.33 eV). Those repeats were made without any deeper search. On halides, slabs with 1.5 to 2.1 times the atoms changed 12 cases' energies by 0.076 eV on average (2.1% of their mean size), and by at most 0.22. VASP, on the same structures and where it found the same total moments, changed 26 cases' energies by 0.035 eV on average (1.3% of their mean size), and by at most 0.18. A finer k-mesh changed 24 cases' energies by 0.007 eV on average (0.2% of their mean size), and by at most 0.08.", "With two or more ligands on the atom, one search alone can miss a far lower form. ", "Molecules and crystals passed our check of the changes between like cases, against measured or tabulated enthalpies, which include the vibrations that these energies lack. r²SCAN+rVV10's mean errors, with their shares of the enthalpies' mean size, were 0.17 eV (5%) for 19 sublimations of halides, 0.10 eV (9%) for 13 gaseous dimers and adducts, 0.31 eV (33%) for 9 gas reactions that each exchange two to four F for Cl (half of it from InF₃ alone) and 0.33 eV (35%) for 4 reactions that form gaseous acetylacetonates. In the first two groups its values mostly lie above the enthalpies. On r²SCAN+rVV10's structures the four shares were 4, 8, 50 and 52% in HSE06-D3(BJ); 11, 10, 39 and 46% in rev-vdW-DF2; 43, 42, 41 and 53% in RPBE; 4, 5, 35 and 24% in ωB97M-V.", "Energies are electronic ones, extrapolated to no smearing, with no zero-point, thermal or entropy terms and no spin–orbit coupling. They hold for this slab and coverage, and the slab's size wasn't varied for this case.", "These are differences between minima. No barrier was calculated, nor any decomposition of the ligands, and each gas is the one written molecule, though some would condense or form larger ones."], "values": [{"quantity": "energy to take up the last ligand from its acid", "definition": "[the surface with 2 OiPr on its Ga atom and 2 F fewer] + iPrOH → [the surface with 3 OiPr on its Ga atom and 3 F fewer] + HF", "eV": {"r²SCAN+rVV10": 0.52, "HSE06-D3(BJ)": 0.47, "rev-vdW-DF2": 0.46, "RPBE": 1.23, "ωB97M-V": 0.43}, "agreement": "The 4 methods with dispersion agree on the sign, and span 0.09 eV, or 17% of r²SCAN+rVV10's value. RPBE, without dispersion, has the same sign as r²SCAN+rVV10."}, {"quantity": "energy for the atom to leave with its ligands", "definition": "[the surface with 3 OiPr on its Ga atom and 3 F fewer] → [the surface without its Ga atom and 3 F] + Ga(OiPr)₃", "eV": {"r²SCAN+rVV10": 5.67, "HSE06-D3(BJ)": 5.13, "rev-vdW-DF2": 4.65, "RPBE": 1.22, "ωB97M-V": 5.78}, "agreement": "The 4 methods with dispersion agree on the sign, and span 1.13 eV, or 20% of r²SCAN+rVV10's value. RPBE, without dispersion, has the same sign as r²SCAN+rVV10."}, {"quantity": "energy for the atom to leave as its plain halide", "definition": "[the starting surface] → [the surface without its Ga atom and 3 F] + GaF₃", "eV": {"r²SCAN+rVV10": 4.97, "HSE06-D3(BJ)": 4.35, "rev-vdW-DF2": 3.98, "RPBE": 2.21, "ωB97M-V": 4.9}, "agreement": "The 4 methods with dispersion agree on the sign, and span 0.99 eV, or 20% of r²SCAN+rVV10's value. RPBE, without dispersion, has the same sign as r²SCAN+rVV10."}, {"quantity": "energy of the whole removal from this site", "definition": "[the starting surface] + 3 iPrOH → [the surface without its Ga atom and 3 F] + Ga(OiPr)₃ + 3 HF", "eV": {"r²SCAN+rVV10": 5.64, "HSE06-D3(BJ)": 4.99, "rev-vdW-DF2": 4.58, "RPBE": 3.21, "ωB97M-V": 5.55}, "agreement": "The 4 methods with dispersion agree on the sign, and span 1.06 eV, or 19% of r²SCAN+rVV10's value. RPBE, without dispersion, has the same sign as r²SCAN+rVV10."}, {"quantity": "energy of the vacancy's healing", "definition": "[the surface without its Ga atom and 3 F] → [the surface without its Ga atom and 3 F, with its other metal atoms free to change sites]", "eV": {"r²SCAN+rVV10": -1.22, "HSE06-D3(BJ)": -1.05, "rev-vdW-DF2": -0.94, "RPBE": -0.64, "ωB97M-V": -1.12}, "agreement": "The 4 methods with dispersion agree on the sign, and span 0.28 eV, or 23% of r²SCAN+rVV10's value. RPBE, without dispersion, has the same sign as r²SCAN+rVV10."}], "notes": ["In the search for the surface with 2 OiPr on its Ga atom and 2 F fewer, the learned potential met a form 0.29 eV below its own lowest, in which a ligand was no longer bonded to the reacting atom, and which DFT didn't calculate. That form was passed over, so the state may be metastable.", "In the search for the surface with 3 OiPr on its Ga atom and 3 F fewer, the learned potential met a form 0.80 eV below its own lowest, in which a ligand was no longer bonded to the reacting atom, and which DFT didn't calculate. That form was passed over, so the state may be metastable.", "With 3 OiPr, a ligand is mainly bonded to a neighbouring Ga atom.", "The energies of leaving and removal are to the vacancy at the atom's own site. Adding the energy of healing gives them once its neighbours have moved."], "states": {"about": "All of these are r²SCAN+rVV10's, unless a key names another method. An atom's number is its place in the cell, and a bonded neighbour is any atom within about 1.3 times the sum of the covalent radii. A slab's gap and edges are those of the whole thin slab at its k-points, surface states and underside included, so they aren't the material's own. Where a molecule has no bound empty level, its LUMO is a state of its box. The dipole is the whole cell's, and is positive where its positive end is on top. Numbers differ from state to state. Positions are those of the reacting atom, its ligands and their bonded neighbours, or of the atoms around a vacancy, with the vacuum along +z.", "each": [{"state": "the starting surface", "formula": "Ga₄₈O₅₆F₃₂", "bonded_neighbours_Å": {"Ga125": "O102 1.85, O116 1.87, F109 1.93, F131 1.94, F129 1.98"}, "bonds_that_tie_it_to_the_surface_Å": {"Ga125": [1.85, 1.87, 1.93, 1.94, 1.98]}, "bader_charges_e": {"Ga125": 2.11}, "gap_eV": {"r²SCAN+rVV10": 3.34, "HSE06-D3(BJ)": 4.58}, "band_edges_from_the_vacuum_eV": {"r²SCAN+rVV10": {"highest_filled": -8.92, "lowest_empty": -5.59}, "HSE06-D3(BJ)": {"highest_filled": -9.83, "lowest_empty": -5.24}}, "dipole_e_Å": 0.0, "positions_Å": "O102 4.33 -0.01 13.62; F109 5.69 2.14 14.81; O116 2.88 2.11 14.84; Ga125 4.26 0.91 15.23; F129 5.79 0.00 16.08; F131 2.89 0.00 16.27"}, {"state": "the surface with 2 OiPr on its Ga atom and 2 F fewer", "formula": "Ga₄₈C₆H₁₄O₅₈F₃₀", "other_starts_relaxed_by_dft_lie_higher_by_eV": [0.19, 0.28, 0.7], "bonded_neighbours_Å": {"Ga125": "O102 1.87, O116 1.91, O146 1.99, O135 2.02, F109 1.99"}, "bonds_that_tie_it_to_the_surface_Å": {"Ga125": [1.87, 1.91, 1.99]}, "ligands'_bonds_to_metal_atoms_Å": ["OiPr: O135–Ga125 2.02, O135–Ga127 1.92", "OiPr: O146–Ga125 1.99, O146–Ga126 1.96"], "rise_from_its_starting_place_Å": 0.09, "bader_charges_e": {"Ga125": 2.02, "O135": -1.17, "O146": -1.18, "sum over the ligands": -1.12}, "gap_eV": {"r²SCAN+rVV10": 3.21, "HSE06-D3(BJ)": 4.41}, "dipole_e_Å": 0.93}, {"state": "the surface with 3 OiPr on its Ga atom and 3 F fewer", "formula": "Ga₄₈C₉H₂₁O₅₉F₂₉", "other_starts_relaxed_by_dft_lie_higher_by_eV": [0.47, 0.61], "bonded_neighbours_Å": {"Ga125": "O116 1.90, O102 1.93, O134 2.03, O156 2.08, F109 1.98"}, "bonds_that_tie_it_to_the_surface_Å": {"Ga125": [1.9, 1.93, 1.98]}, "ligands'_bonds_to_metal_atoms_Å": ["OiPr: O134–Ga125 2.03, O134–Ga127 1.92", "OiPr: O145–Ga118 1.86, O145–Ga125 2.43", "OiPr: O156–Ga125 2.08, O156–Ga126 1.95"], "rise_from_its_starting_place_Å": 0.16, "bader_charges_e": {"Ga125": 2.04, "O134": -1.19, "O145": -1.21, "O156": -1.17, "sum over the ligands": -1.76}, "gap_eV": {"r²SCAN+rVV10": 2.78, "HSE06-D3(BJ)": 3.94}, "band_edges_from_the_vacuum_eV": {"r²SCAN+rVV10": {"highest_filled": -6.71, "lowest_empty": -3.93}, "HSE06-D3(BJ)": {"highest_filled": -7.53, "lowest_empty": -3.59}}, "dipole_e_Å": 1.24, "positions_Å": "O102 4.35 0.02 13.72; F109 5.75 2.10 14.72; O116 2.84 2.04 14.70; Ga118 3.28 3.82 14.92; Ga125 4.26 0.98 15.39; Ga126 7.32 -0.84 15.25; Ga127 1.59 -0.85 15.22; O134 2.79 0.04 16.42; C135 2.39 0.20 17.82; C136 1.62 -1.03 18.25; C137 1.67 1.51 18.06; H138 3.33 0.22 18.38; H139 0.63 -1.06 17.77; H140 2.16 -1.94 18.03; H141 1.44 -0.99 19.33; H142 0.71 1.54 17.55; H143 2.27 2.35 17.70; H144 1.50 1.64 19.13; O145 4.10 3.16 16.45; C146 4.78 3.70 17.59; C147 4.17 5.03 17.99; C148 6.28 3.78 17.35; H149 4.60 2.97 18.40; H150 3.10 4.92 18.16; H151 4.34 5.78 17.22; H152 4.63 5.40 18.91; H153 6.50 4.55 16.60; H154 6.67 2.82 17.01; H155 6.80 4.06 18.27; O156 5.90 0.03 16.26; C157 5.74 -0.39 17.66; C158 7.05 -0.30 18.42; C159 5.16 -1.79 17.73; H160 5.06 0.34 18.09; H161 7.77 -1.05 18.08; H162 7.50 0.69 18.32; H163 6.85 -0.49 19.47; H164 4.27 -1.89 17.11; H165 4.89 -2.03 18.76; H166 5.90 -2.53 17.40"}, {"state": "iPrOH", "formula": "C₃H₈O", "bonded_neighbours_Å": {"H1": "O2 0.96"}, "bader_charges_e": {"H1": 0.55, "O2": -1.11}}, {"state": "HF", "formula": "HF", "bonded_neighbours_Å": {"H1": "F2 0.92"}, "bader_charges_e": {"H1": 0.72, "F2": -0.72}}, {"state": "the surface without its Ga atom and 3 F", "formula": "Ga₄₇O₅₆F₂₉", "other_starts_relaxed_by_dft_lie_higher_by_eV": [0.31], "bonded_neighbours_Å": {"Ga125": "F129 1.74, O103 1.90, O102 1.94, O115 1.96, O113 2.07", "O115": "Ga117 1.78, Ga99 1.89, Ga125 1.96", "O102": "Ga81 1.84, Ga98 1.87, Ga125 1.94", "Ga117": "F131 1.72, F110 1.94, O115 1.78, O90 1.88", "F129": "Ga125 1.74", "F127": "Ga124 1.72", "Ga97": "O112 1.91, O101 1.92, O85 1.93, O105 2.07, O73 2.13, F110 1.94", "Ga124": "F127 1.72, F109 1.87, O114 1.83, O101 1.87"}, "gap_eV": {"r²SCAN+rVV10": 3.19, "HSE06-D3(BJ)": 4.46}, "dipole_e_Å": -0.48, "positions_Å": "Ga97 4.27 13.74 13.60; O102 1.35 11.76 13.66; O115 -0.17 13.72 14.86; Ga117 1.11 14.94 15.05; Ga124 4.48 10.82 15.21; Ga125 -0.06 11.77 14.98; F127 4.19 11.77 16.62; F129 -0.16 11.69 16.72"}, {"state": "Ga(OiPr)₃", "formula": "GaC₉H₂₁O₃", "other_starts_relaxed_by_dft_lie_higher_by_eV": [0.06], "bonded_neighbours_Å": {"Ga1": "O13 1.77, O2 1.77, O24 1.77"}, "bader_charges_e": {"Ga1": 1.84, "O2": -1.18, "O13": -1.18, "O24": -1.17}, "homo_lumo_gap_eV": {"r²SCAN+rVV10": 5.29, "HSE06-D3(BJ)": 6.32}, "positions_Å": "Ga1 9.15 9.95 10.09; O2 8.89 10.71 8.51; C3 7.92 11.76 8.36; C4 7.77 12.01 6.88; C5 8.37 13.00 9.11; H6 6.96 11.42 8.77; H7 7.47 11.09 6.36; H8 8.72 12.34 6.46; H9 7.02 12.77 6.69; H10 9.34 13.33 8.74; H11 8.46 12.79 10.18; H12 7.65 13.81 8.99; O13 10.34 8.65 10.26; C14 11.15 8.27 9.14; C15 11.86 6.99 9.53; C16 12.13 9.39 8.80; H17 10.51 8.08 8.27; H18 12.51 7.17 10.39; H19 11.14 6.22 9.80; H20 12.48 6.63 8.71; H21 11.59 10.29 8.51; H22 12.77 9.10 7.96; H23 12.76 9.61 9.66; O24 8.13 10.41 11.46; C25 8.35 9.80 12.74; C26 7.18 10.20 13.62; C27 9.68 10.23 13.32; H28 8.35 8.70 12.63; H29 7.17 11.28 13.75; H30 6.24 9.90 13.17; H31 7.26 9.73 14.61; H32 9.71 11.32 13.42; H33 9.84 9.79 14.31; H34 10.50 9.91 12.68"}, {"state": "GaF₃", "formula": "GaF₃", "bonded_neighbours_Å": {"Ga1": "F4 1.72, F2 1.72, F3 1.72"}, "bader_charges_e": {"Ga1": 2.07, "F4": -0.69}}, {"state": "the surface without its Ga atom and 3 F, with its other metal atoms free to change sites", "formula": "Ga₄₇O₅₆F₂₉", "other_starts_relaxed_by_dft_lie_higher_by_eV": [0.27, 0.5], "bonded_neighbours_Å": {"Ga124": "O112 1.88, O114 1.89, O102 1.91, O103 1.95, F127 1.94", "O114": "Ga116 1.81, Ga124 1.89, Ga99 1.94", "O102": "Ga81 1.82, Ga98 1.89, Ga124 1.91", "Ga116": "F130 1.72, F126 1.92, O114 1.81, O90 1.85", "F127": "Ga125 1.87, Ga124 1.94", "Ga97": "O85 1.89, O111 1.89, O101 1.93, O105 2.02, O73 2.20, F126 1.94", "Ga98": "O86 1.87, O112 1.88, O102 1.89, O107 1.96, O74 1.98", "Ga125": "F128 1.86, F127 1.87, F110 1.90, F109 1.90, O103 2.02, O104 2.03"}, "gap_eV": {"r²SCAN+rVV10": 3.37, "HSE06-D3(BJ)": 4.61}, "dipole_e_Å": -0.31}]}, "run_times": ["r²SCAN+rVV10 relaxation in our DFT code, with the learned potential PET-MAD choosing the steps, 15 runs (132 to 166 atoms): 33 to 419 s each on 16 vCPUs (AMD EPYC, Intel Xeon).", "r²SCAN+rVV10 single point in our DFT code, with a search for lower electronic states, 15 runs (132 to 166 atoms): 56 to 296 s each on 16 vCPUs (AMD EPYC, Intel Xeon, Intel Xeon 6975P-C).", "search for low forms with the learned potential PET-MAD and D3(BJ), 7 runs (132 to 166 atoms): 1,232 to 3,575 s each on 16 vCPUs (AMD EPYC, Intel Xeon).", "search for low forms with the learned potential PET-MAD and D3(BJ), 3 runs (132 to 136 atoms): 1,759 to 1,982 s each on 32 vCPUs (AMD EPYC, Intel Xeon).", "rev-vdW-DF2 single point in our DFT code, with a search for lower electronic states, 5 runs (132 to 166 atoms): 44 to 100 s each on 16 vCPUs (AMD EPYC).", "RPBE single point in our DFT code, with a search for lower electronic states, 5 runs (132 to 166 atoms): 32 to 157 s each on 16 vCPUs (AMD EPYC, Intel Xeon).", "HSE06-D3(BJ) single point in our DFT code, with a search for lower electronic states, 3 runs (132 to 136 atoms): 14 to 20 s each on one H200.", "ωB97M-V single point in our DFT code, with a search for lower electronic states, 3 runs (132 to 136 atoms): 28 to 46 s each on one H200.", "HSE06-D3(BJ) single point in our DFT code, with a search for lower electronic states, 2 runs (156 to 166 atoms): 20 to 23 s each on one H100.", "ωB97M-V single point in our DFT code, with a search for lower electronic states, 2 runs (156 to 166 atoms): 52 to 53 s each on one H100.", "search for a molecule's low forms with the learned potential OrbMol-v2, 4 runs (2 to 34 atoms): 16 to 251 s each on 8 vCPUs (AMD EPYC).", "r²SCAN+rVV10 relaxation of a molecule in our DFT code, with the learned potential OrbMol-v2 choosing the steps, 5 runs (2 to 34 atoms): 12 to 160 s each on 16 vCPUs (AMD EPYC, Intel Xeon).", "r²SCAN+rVV10 single point of a molecule in our DFT code, with a search for lower electronic states, 3 runs (2 to 12 atoms): 29 to 40 s each on 8 vCPUs (AMD EPYC).", "rev-vdW-DF2 single point of a molecule in our DFT code, with a search for lower electronic states, 3 runs (2 to 12 atoms): 18 to 24 s each on 8 vCPUs (AMD EPYC).", "RPBE single point of a molecule in our DFT code, with a search for lower electronic states, 3 runs (2 to 12 atoms): 9 to 14 s each on 8 vCPUs (AMD EPYC).", "HSE06-D3(BJ) single point of a molecule in our DFT code, with a search for lower electronic states, 3 runs (2 to 12 atoms): 19 to 32 s each on 8 vCPUs (AMD EPYC).", "a run of our DFT code that needed more memory (12 atoms): 41 s on 8 vCPUs (AMD EPYC).", "ωB97M-V single point of a molecule in our DFT code, with a search for lower electronic states (12 atoms): 16 s on one H200.", "ωB97M-V single point of a molecule in our DFT code, with a search for lower electronic states, 2 runs (2 to 4 atoms): 61 to 66 s each on 8 vCPUs (AMD EPYC).", "r²SCAN+rVV10 single point of a molecule in our DFT code, with a search for lower electronic states, 2 runs (34 atoms): 155 to 160 s each on 16 vCPUs (Intel Xeon).", "rev-vdW-DF2 single point of a molecule in our DFT code, with a search for lower electronic states (34 atoms): 53 s on 16 vCPUs (AMD EPYC).", "RPBE single point of a molecule in our DFT code, with a search for lower electronic states (34 atoms): 32 s on 16 vCPUs (Intel Xeon).", "HSE06-D3(BJ) single point of a molecule in our DFT code, with a search for lower electronic states (34 atoms): 14 s on one H100.", "ωB97M-V single point of a molecule in our DFT code, with a search for lower electronic states (34 atoms): 32 s on one H100."]}